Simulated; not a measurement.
{"material": "amorphous Si₇₄Y₂₆ oxynitride with 58% N", "family": "silicate glasses and oxynitrides", "design": {"base": "Si", "second": "Y", "second_percent": 26, "third": null, "third_percent": 0, "fourth": null, "fourth_percent": 0, "nitrogen": 58}, "nominal_atomic_percent": {"N": 34.32, "O": 24.85, "Si": 30.21, "Y": 10.61}, "method": "The learned potential PET-MAD-S 1.6 cooled 6 melts of about 101 atoms (starting temperature 3700 to 4300 K) at 81 to 94 K/ps, with its pressure corrected to DFT's, to 45% of their starting temperature, and then to 300 K in a few ps. r²SCAN+rVV10 then relaxed each glass's atoms and volume at 0 K. Springs kept the hot anions from pairing. So fast a quench leaves more disorder than a real glass has, and the composition may really crystallise or unmix. VASP then calculated the cells in r²SCAN+rVV10 at one k-point, without spin. A cell counts as relaxed if no force is over 0.15 eV/Å. A learned potential proposes how the ions follow a strain or a field, and directions in which it slides are pinned. That can leave one cell's modulus a fifth too high. The moduli are Voigt's averages, an upper bound. Neighbours are counted within 1.32 times the cation's usual distance to its three nearest anions, and their means are over the cations. The mean bond length averages each kind of bond's median. The formation energy is from the elements' crystals and molecules, whose runs had their own cutoff and k-meshes, with no correction. The electrons' responses are plain r²SCAN's. The spectrum is of independent electrons on a finer mesh, with the empty bands raised by HSE06's shift. Tauc's line is fitted where α is 30,000 to 200,000 per cm, and no gap is given where it ends well below the cells' lowest transitions. The index is at 633 nm, from ε∞ in a finite field, with that spectrum's dispersion.", "check_against_measurements": {"summary": "Against measurements on dense films and bulk glasses of oxides and oxynitrides, this method's mean error, and its root-mean-square error in a change, were: density 1% low and 5% (45 cases); Young's modulus 18% low and 21% (29 cases); index 1% high and 3% (34 cases); dielectric constant κ 3% low and 37% (76 cases); Tauc gap 13% low and 23% (31 cases, and 1 with no value). Over amorphous materials of all sorts, they were 1% high and 2% for 50 bond lengths, and 1% high and 13% for 53 coordination numbers. No formation energy or thermal conductivity was compared.", "properties": {"density": {"bar": "met", "least_change_taken_as_resolved": "12%"}, "Young's modulus": {"bar": "missed, with an error in a change of 21% (23% among films), against a bar of 11% and 64% for predicting no change", "least_change_taken_as_resolved": "26%"}, "refractive index": {"bar": "missed, with an error in a change of 4.1% among films, against a bar of 3.5% and 19% for predicting no change", "least_change_taken_as_resolved": "7%"}, "dielectric constant κ": {"bar": "missed, with an error in a change of 37% (45% among films), against a bar of 15% and 90% for predicting no change", "least_change_taken_as_resolved": "45%"}, "Tauc gap": {"bar": "missed, with an error in a change of 23%, against a bar of 9% and 39% for predicting no change", "least_change_taken_as_resolved": "26%"}, "mean bond length": {"bar": "missed, with an error in a change of 2.7% among films, against a bar of 2% and 22% for predicting no change", "least_change_taken_as_resolved": "4%"}, "mean coordination number": {"bar": "missed, with an error in a change of 13% (15% among films), against a bar of 10% and 69% for predicting no change", "least_change_taken_as_resolved": "17%"}}}, "density_g_per_cm3": {"mean": 3.527, "standard_error": 0.033, "cells": 6}, "youngs_modulus_gpa": {"mean": 145.044, "standard_error": 3.231, "cells": 6}, "refractive_index": {"mean": 1.946, "standard_error": 0.01, "cells": 4}, "static_dielectric_constant": {"mean": 10.407, "standard_error": 0.151, "cells": 4}, "tauc_gap_ev": {"mean": 4.502, "standard_error": 0.132, "cells": 4}, "mean_coordination": {"mean": 4.534, "standard_error": 0.029, "cells": 6}, "mean_bond_length_angstrom": {"mean": 1.932, "standard_error": 0.007, "cells": 6}, "formation_energy_ev_per_atom": {"mean": -2.042, "standard_error": 0.011, "cells": 6}, "reuss_lower_bound_on_youngs_modulus_gpa": 134.964, "neighbours": {"N": {"Si": {"number": 2.394, "median_distance_angstrom": 1.727}, "Y": {"number": 0.986, "median_distance_angstrom": 2.392}}, "O": {"Si": {"number": 1.58, "median_distance_angstrom": 1.655}, "Y": {"number": 1.2, "median_distance_angstrom": 2.342}}, "Si": {"N": {"number": 2.721, "median_distance_angstrom": 1.727}, "O": {"number": 1.295, "median_distance_angstrom": 1.655}}, "Y": {"N": {"number": 3.203, "median_distance_angstrom": 2.392}, "O": {"number": 2.812, "median_distance_angstrom": 2.342}}}, "spectrum": {"note": "Near and below the gap it includes the defect states that so fast a quench leaves.", "photon_energy_ev": [3.5, 4.0, 4.5, 5.0, 5.5, 6.0, 6.5, 7.0, 7.5], "epsilon_2": [0.0, 0.02, 0.051, 0.211, 0.559, 1.158, 1.721, 2.305, 2.804]}, "notes_on_the_results": {"remarks": ["HSE06's highest filled and lowest empty levels at Γ, which may be a defect's, lie 4.67, 3.58, 3.60, 4.08 eV apart in the cells. It puts the six levels on each side of the gap 0.94 eV further apart, on average, than r²SCAN does.", "Tauc's line is fitted to the cells' mean r²SCAN spectrum of independent electrons, raised by that much, where α is 30,000 to 200,000 cm⁻¹. α first reaches 10,000 cm⁻¹ at 4.75 eV and 100,000 cm⁻¹ at 5.75 eV.", "The cells' own indices are 1.932, 1.933, 1.944, 1.975, and those cells' mean density is 3.548 g/cm³."]}, "run_times": ["melt and quench on the learned potential PET-MAD-S 1.6 (with VASP's single points, to correct its pressure), 6 runs (98 to 103 atoms): 4,025 to 10,056 s each on 4 vCPUs (AMD EPYC, Intel Xeon).", "r²SCAN+rVV10 relaxation in VASP, 6 runs (98 to 103 atoms): 238 to 1,498 s each on 16 vCPUs (AMD EPYC).", "r²SCAN response to a field in VASP, 4 runs (98 to 103 atoms): 1,058 to 1,842 s each on 16 vCPUs (AMD EPYC, Intel Xeon).", "r²SCAN+rVV10 force constants in VASP, 4 runs (98 to 103 atoms): 341 to 885 s each on 16 vCPUs (AMD EPYC, Intel Xeon).", "r²SCAN+rVV10 elastic constants in VASP, 6 runs (98 to 103 atoms): 516 to 1,134 s each on 16 vCPUs (AMD EPYC).", "HSE06 levels in VASP, 4 runs (98 to 103 atoms): 123 to 232 s each on 16 vCPUs (AMD EPYC, Intel Xeon).", "r²SCAN optical spectrum in VASP, 4 runs (98 to 103 atoms): 497 to 756 s each on 16 vCPUs (AMD EPYC)."]}